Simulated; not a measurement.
{"formula": "BaCu2In", "space_group": "P6_3/mmc", "property": "orbital make-up of the electronic states", "method": {"name": "r²SCAN, with Löwdin's projections of the states", "program": "our DFT code", "known_error": "In our tests on 61 crystals, our DFT code and VASP agreed within 0.05 eV on a centre and 1 point on a share nine times in ten, but another choice of orbitals often changes a share by 10 to 60% of itself, and typically moves a centre by 0.1 eV, or by 0.3 for an early metal's d and 0.7 for a metal's p."}, "notes": ["Our DFT code projects the states on free atoms' orbitals, made orthogonal by Löwdin's method, and our own script averages over energy, so counts and shares are approximate.", "A shell's centre is the mean energy of the middle 80% of its filled states, over all its element's atoms, and its marks are the means around their 10% and 90% points. Its count includes its share of the bonds, so a formally empty shell has one too.", "Energies are from the Fermi level, and states are counted down to −12 eV, or −17 for Ba 5p, In 5s and In 5p. A shell may have gaps between its marks, so its centre is a mean and needn't be a level. Weight in a distant band can pull a mark far out, and the centre too.", "Densities of states are of both spins, and are converged to about 5%, except beside narrow peaks and in dips. Those at the Fermi level are averaged over about 0.1 eV, so beside a steep edge they take in its tail.", "The rest of the states lies in shells that aren't named, such as most elements' outer s, or in no orbital, as between the atoms. Most metals' empty p shells aren't projected on, so their neighbours' counts and shares take in part of that weight.", "The empty d shell of Ba is projected on for the shares, and not for the counts.", "The d shell of Ba is wide enough to take in part of the neighbours' states, so its weight at the Fermi level can be too high.", "These states are calculated without spin–orbit coupling, which would split Ba 5p and In 5p."], "structure": {"cell": {"a": 4.522, "c": 11.36}, "sites": [["Ba", "2c", "1/3", "2/3", 0.25], ["Cu", "4f", "1/3", "2/3", 0.5292], ["In", "2a", 0, 0, 0]], "relaxed_in": "r²SCAN", "starting_structure": "a calculated one from the Alexandria database"}, "values": {"filled_shells": {"Ba 5p": {"electrons_per_atom": 6.0, "centre_eV": -14.08, "lower_mark_eV": -14.3, "upper_mark_eV": -14.0}, "Cu 3d": {"electrons_per_atom": 9.8, "centre_eV": -2.99, "lower_mark_eV": -3.6, "upper_mark_eV": -2.3}, "In 5s": {"electrons_per_atom": 1.4, "centre_eV": -5.94, "lower_mark_eV": -7.6, "upper_mark_eV": -1.9}, "In 5p": {"electrons_per_atom": 3.2, "centre_eV": -2.19, "lower_mark_eV": -5.1, "upper_mark_eV": -0.2}}, "states_at_the_fermi_level_per_eV_per_atom": 0.55, "mean_states_per_eV_per_atom_in_ranges_from_the_fermi_level": {"−1.5 to 0 eV": 0.47, "−0.3 to 0 eV": 0.62, "0 to 0.3 eV": 0.45, "0 to 1.5 eV": 0.51}, "shares_at_the_fermi_level_percent": {"In 5p": 42, "Ba 5d": 32, "Cu 3d": 11, "In 5s": 2, "the rest": 13}, "states_at_the_fermi_level_per_eV_per_atom_of_its_element": {"Ba 5d": 0.71, "Cu 3d": 0.13, "In 5s": 0.036, "In 5p": 0.92}}, "ground_state": {"method": "r²SCAN", "program": "our DFT code", "energy_above_hull_meV_per_atom": 89, "magnetic_order": "none"}, "notes_on_the_results": {"notes": ["Within 1.5 eV of the Fermi level the density of states, per eV and atom and averaged over about 0.1 eV, is highest (0.83) at +0.95 eV. It stays above half of that from +0.48 to +1.13 eV. Within 1.5 eV of the Fermi level it is lowest (0.30) at +1.25 eV."]}, "run_times": {"this_property": ["Our DFT code, r²SCAN single point with density of states, 2 runs (8 atoms, 243 k-points, 1,734-point k-mesh for the density of states): 99 s to 1.7 min each on 4 vCPUs (Intel Xeon).", "Of these, the runs added for the analysis of the shells (methods run: r²SCAN) used 6.6 vCPU-minutes.", "Of these, the runs added for the analysis of the Fermi level (methods run: r²SCAN) used 6.7 vCPU-minutes.", "A calculation may also rest on runs that weren't added for it."]}}